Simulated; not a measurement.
{"formula": "Na2MgI2Br2", "space_group": "Cmmm", "property": "Bader charges", "method": {"name": "r²SCAN+rVV10, with Bader's analysis of the density", "program": "our DFT code", "known_error": "In our tests on over 100 crystals, our DFT code's and VASP's mean charges of an element differed by 0.01 e in the median, and by about 0.3 e at most, in perchlorates, where our DFT code's match a calculation with all the electrons."}, "notes": ["A Bader charge is not an oxidation state: in a salt it's usually smaller, and in an alloy it also counts how the atoms share the space.", "Our own script averages the atoms' charges, and gives any maximum of the density on a bond between two like atoms of a non-metal or metalloid to those atoms.", "The values leave out spin–orbit coupling.", "The remaining notes are on the crystal's structure and ground state.", "The gap of a halide in r²SCAN+rVV10 is typically 25 to 35% too narrow, by our tests.", "With spin–orbit coupling a gap in r²SCAN+rVV10 is usually too narrow, so it needn't be nearer the real one than the gap without."], "structure": {"cell": {"a": 8.278, "b": 12.478, "c": 4.144}, "sites": [["Na", "4e", 0.25, 0.25, 0], ["Mg", "2c", 0.5, 0, 0.5], ["I", "4g", 0.2501, 0, 0], ["Br", "4j", 0, 0.2821, 0.5]], "relaxed_in": "r²SCAN+rVV10", "starting_structure": "a calculated one, made by putting other elements into a structure from the Materials Project or the Crystallography Open Database and relaxing it with the learned potential PET-OMat"}, "values": {"mean_charges_e": {"Na": 0.87, "Mg": 1.69, "I": -0.84, "Br": -0.88}, "mean_basin_volumes_Å3": {"Na": 9.7, "Mg": 6.4, "I": 51.6, "Br": 41.7}}, "ground_state": {"method": "r²SCAN+rVV10", "program": "our DFT code", "energy_above_hull_meV_per_atom": 24, "magnetic_order": "none"}, "run_times": {"this_property": ["Our DFT code, r²SCAN+rVV10 single point with Bader charges (7 atoms, 180 k-points): 20 s on 4 vCPUs (Intel Xeon)."]}}